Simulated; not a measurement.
{"formula": "Mg2Ir6B", "space_group": "Fm-3m", "property": "Bader charges", "method": {"name": "r²SCAN, with Bader's analysis of the density", "program": "our DFT code", "known_error": "In our tests on over 100 crystals, our DFT code's and VASP's mean charges of an element differed by 0.01 e in the median, and by about 0.3 e at most, in perchlorates, where our DFT code's match a calculation with all the electrons."}, "notes": ["A Bader charge is not an oxidation state: in a salt it's usually smaller, and in an alloy it also counts how the atoms share the space.", "Our own script averages the atoms' charges, and gives any maximum of the density on a bond between two like atoms of a non-metal or metalloid to those atoms.", "Electrons between the atoms, as in an electride, count as an atom's unless the density has a maximum there.", "The values leave out spin–orbit coupling."], "values": {"mean_charges_e": {"Mg": 1.66, "Ir": -0.6, "B": 0.26}, "mean_basin_volumes_Å3": {"Mg": 4.9, "Ir": 18.4, "B": 5.0}}, "structure": {"cell": {"a": 7.948}, "sites": [["Mg", "8c", 0.25, 0.25, 0.25], ["Ir", "24e", 0.2603, 0, 0], ["B", "4a", 0, 0, 0]], "relaxed_in": "r²SCAN", "starting_structure": "a calculated one from the Alexandria database"}, "ground_state": {"method": "r²SCAN", "program": "our DFT code", "energy_above_hull_meV_per_atom": 43, "magnetic_order": "none"}, "run_times": {"this_property": ["Our DFT code, r²SCAN single point with Bader charges (9 atoms, 9×9×9 k-mesh): 21 s on 4 vCPUs (AMD EPYC)."]}}